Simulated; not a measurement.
{"material": "amorphous SiO₂/largely crystalline HfO₂ with an oxide layer of 75% Ba and 25% La", "family": "dipole layers between amorphous silica and largely crystalline hafnia", "design": {"dopant": "Ba", "codopant": "La", "share": 25}, "added_cations_1e14_per_cm2": {"Ba": 5.44, "La": 1.81}, "method": "Learned potentials made this structure. NEP89 quenched the two films, and PET-MAD relaxed them, and then, with every mass set to 25 u, melted the middle of the stack at 5000 K, held it at 3200 K for 4.5 ps, cooled it to 1400 K in 9 ps and then to 100 K, and relaxed it. r²SCAN at 500 eV (PAW, Γ point, dipole correction) then relaxed it for up to 12 steps, towards 0.12 eV/Å. Atoms tagged 0 stayed where the potentials put them, and those tagged 2 moved as one body. The undoped stacks' and crystalline oxides' values were calculated beforehand in the DFT code, with the same PAW files. A threshold shift is the vacuum step of a blank, which is the same stack with a layer of HfO₂, less this stack's.", "check_against_measurements": "This method missed its check: for six elements, differences between mean shifts were 0.32 V off, where 0.25 was allowed and predicting no change gives 0.44. That supports a large change's direction, and not its size. The other quantities are unchecked. No measured shift was compared for Ba.", "limits": "There is no silicon channel, gate metal or fixed charge, and the layer was put at the interface by hand. The potentials have no explicit long-range electrostatics. PET-MAD's energies favour large dipoles more than r²SCAN's do, so it probably exaggerates differences between layers. The slab's free faces can set its gap. The melt's height is fixed by an assumed volume for each oxide, which the added thickness mostly repeats.", "note": "This is one small glass. Its step scatters from glass to glass by 0.6 to 1.2 V, depending on the layer, so only the mean of many is a prediction. A state's shares are as the DFT code divides it among the atoms, and another division would give other shares.", "zero_of_the_shifts": "The blank only adds HfO₂ to HfO₂, which should shift nothing, yet its vacuum step lies 0.26 ± 0.05 V from that of the stack with no layer, for an unknown cause. So the zero of these shifts is unsure by about that much, and those from the blank were mostly more negative than the measured ones.", "threshold_shift_of_all_cells_V": {"mean": -1.266, "standard_error": 0.076, "cells": 128, "mean_from_the_stack_with_no_layer": -1.001}, "r2SCAN": {"vacuum_step_hafnia_less_silica_eV": 0.936, "slab_gap_eV": 2.778, "highest_filled_state_shares": {"O": 0.92, "Si": 0.0, "Hf": 0.03, "Ba": 0.04, "La": 0.0}, "lowest_empty_state_shares": {"O": 0.62, "Si": 0.24, "Hf": 0.0, "Ba": 0.14, "La": 0.0}, "threshold_shift_V": -2.461, "largest_force_left_eV_per_angstrom": 0.083, "dopants": {"Ba": {"effective_coordination_number": 4.79, "oxygen_bond_angstrom": 2.638, "share_of_its_oxygens_on_Si": 0.52, "share_of_its_oxygens_on_Hf": 0.48}, "La": {"effective_coordination_number": 6.01, "oxygen_bond_angstrom": 2.471, "share_of_its_oxygens_on_Si": 0.18, "share_of_its_oxygens_on_Hf": 0.82}}, "Si_O_Si_bridges": 44, "oxygens_on_one_Si": 8, "O_O_bonds": 0}, "structure_from_the_learned_potentials": {"cell_angstrom": [10.5, 10.5, 30.0], "elements": "O Si Si O O O Si O O O O Si O Si Si O Si Si O O O Si Si O O O O O O O O O Si O O O Si Si O O O Si O O O O Si O Si O Si O O O O Si O O Si Si O O Si Si O O Si O Si O O O Hf O O Hf O O Hf O O O Hf Hf Hf O O Hf O O Hf O O Hf O O O Hf O O O O O O Hf Hf O O O O O O O O O O O Hf Hf O O O O O O Hf Hf O O Hf O O Hf Hf Hf O O O O Hf O Hf Hf Hf Ba Ba Ba La O O Ba O Ba O O La O O Ba O O", "tags": "11011110011110101111101110110111100101000000001100000110011111001001000012212211222112212211122211111112211121121222122111212212221122222111122111111111111111111", "positions_angstrom": [[1.35, 2.112, 9.413], [1.967, 8.477, 9.523], [0.545, 3.571, 8.966], [9.436, 0.205, 13.236], [0.352, 4.302, 10.36], [0.102, 2.501, 12.468], [5.235, 3.87, 13.838], [4.433, 6.752, 5.379], [5.133, 9.379, 5.875], [5.446, 9.089, 10.214], [4.795, 5.433, 9.611], [10.449, 4.037, 11.975], [8.543, 10.016, 15.685], [8.955, 9.348, 7.016], [9.21, 9.492, 14.329], [5.259, 4.156, 5.435], [9.729, 7.718, 10.744], [8.478, 6.937, 13.296], [0.073, 8.731, 14.727], [3.002, 1.762, 11.28], [8.905, 4.371, 12.005], [8.358, 6.497, 8.269], [4.41, 1.286, 12.022], [7.261, 6.307, 12.288], [4.347, 5.167, 13.489], [4.256, 7.725, 7.816], [9.054, 6.619, 9.73], [9.711, 7.119, 12.232], [6.817, 6.023, 8.193], [6.582, 3.861, 12.899], [8.898, 9.088, 10.573], [8.759, 6.133, 14.612], [5.775, 0.018, 9.626], [9.848, 2.943, 7.992], [9.446, 10.3, 8.23], [8.016, 8.494, 13.614], [4.066, 5.213, 5.813], [1.936, 0.915, 10.401], [5.896, 3.523, 7.845], [5.955, 1.586, 5.92], [10.474, 4.151, 5.702], [6.244, 3.152, 6.299], [1.408, 8.662, 8.053], [2.59, 8.597, 5.812], [10.284, 9.016, 6.09], [8.441, 7.936, 7.589], [7.374, 4.716, 11.825], [9.336, 1.173, 10.66], [6.064, 0.06, 6.533], [7.864, 3.404, 6.113], [1.165, 8.214, 6.52], [2.559, 4.74, 5.365], [1.379, 4.453, 7.869], [7.322, 0.377, 9.48], [4.516, 2.531, 13.1], [1.242, 4.994, 6.317], [0.971, 6.608, 6.348], [2.814, 7.016, 9.663], [10.136, 1.016, 12.059], [8.804, 10.471, 9.717], [5.337, 1.23, 10.686], [6.939, 4.368, 10.277], [9.262, 3.897, 6.777], [3.867, 6.323, 8.606], [2.558, 9.991, 9.816], [5.434, 0.229, 8.033], [4.122, 8.143, 6.218], [0.776, 8.072, 10.51], [6.134, 4.733, 8.907], [9.126, 5.378, 7.419], [7.634, 10.082, 6.376], [3.843, 5.244, 7.412], [3.758, 9.522, 18.093], [5.532, 7.717, 22.818], [5.53, 10.44, 22.624], [1.621, 2.21, 17.258], [9.031, 7.717, 22.816], [7.283, 5.231, 24.579], [10.21, 4.637, 17.939], [8.977, 1.002, 18.74], [9.034, 10.44, 22.625], [0.28, 2.79, 24.629], [9.031, 3.938, 24.206], [8.981, 5.828, 20.518], [5.392, 1.698, 20.177], [3.78, 5.231, 24.579], [9.029, 2.466, 22.816], [4.886, 3.22, 17.296], [3.78, 8.039, 24.631], [7.281, 2.789, 24.635], [8.132, 2.718, 19.201], [5.6, 3.726, 15.406], [5.152, 8.012, 18.561], [9.032, 9.187, 24.208], [0.282, 8.039, 24.631], [0.282, 10.482, 24.582], [1.364, 3.631, 18.882], [2.349, 2.837, 20.439], [7.034, 6.289, 20.935], [5.105, 4.942, 18.299], [8.379, 3.789, 17.542], [7.242, 8.88, 20.926], [8.314, 9.076, 18.448], [0.28, 5.232, 24.579], [2.032, 3.937, 24.206], [8.656, 10.026, 20.236], [2.148, 0.543, 18.697], [3.868, 2.504, 18.925], [7.281, 10.48, 24.582], [3.584, 1.264, 21.055], [7.381, 1.204, 20.84], [9.033, 5.191, 22.622], [9.505, 3.982, 19.958], [2.032, 10.44, 22.624], [5.532, 5.191, 22.623], [5.532, 2.466, 22.819], [0.096, 9.319, 20.013], [5.532, 3.938, 24.206], [7.281, 6.602, 23.106], [8.854, 6.171, 18.618], [0.585, 6.301, 17.38], [0.524, 3.634, 16.408], [2.032, 2.465, 22.817], [0.818, 0.701, 16.339], [3.781, 2.79, 24.632], [3.781, 1.351, 23.107], [5.36, 5.122, 20.402], [7.282, 8.039, 24.633], [2.03, 5.191, 22.623], [2.031, 9.187, 24.207], [0.202, 6.572, 21.007], [3.271, 9.044, 20.183], [0.28, 6.601, 23.105], [5.532, 9.187, 24.208], [0.28, 1.351, 23.106], [2.031, 7.717, 22.815], [3.781, 10.481, 24.582], [3.724, 4.111, 20.929], [0.723, 1.515, 20.972], [1.723, 10.278, 20.522], [6.305, 2.057, 18.151], [7.28, 1.351, 23.108], [3.781, 6.602, 23.105], [5.368, 8.503, 20.496], [3.088, 4.448, 11.488], [1.007, 6.126, 14.978], [5.371, 8.187, 12.382], [6.938, 10.406, 17.26], [1.007, 4.887, 12.76], [6.527, 3.497, 20.294], [2.692, 0.004, 14.836], [2.302, 8.592, 17.204], [7.137, 6.159, 16.888], [4.315, 10.42, 12.815], [4.712, 10.2, 16.509], [10.49, 9.282, 17.323], [3.284, 2.47, 16.283], [0.985, 0.266, 11.562], [2.179, 6.641, 19.409], [4.253, 6.768, 20.952], [5.394, 10.385, 19.403]]}, "structure_after_r2SCAN": {"cell_angstrom": [10.5, 10.5, 30.0], "elements": "O Si Si O O O Si O O O O Si O Si Si O Si Si O O O Si Si O O O O O O O O O Si O O O Si Si O O O Si O O O O Si O Si O Si O O O O Si O O Si Si O O Si Si O O Si O Si O O O Hf O O Hf O O Hf O O O Hf Hf Hf O O Hf O O Hf O O Hf O O O Hf O O O O O O Hf Hf O O O O O O O O O O O Hf Hf O O O O O O Hf Hf O O Hf O O Hf Hf Hf O O O O Hf O Hf Hf Hf Ba Ba Ba La O O Ba O Ba O O La O O Ba O O", "tags": "11011110011110101111101110110111100101000000001100000110011111001001000012212211222112212211122211111112211121121222122111212212221122222111122111111111111111111", "positions_angstrom": [[1.345, 2.135, 9.432], [1.917, 8.454, 9.544], [0.545, 3.571, 8.966], [8.967, 0.507, 12.989], [0.316, 4.36, 10.315], [-0.005, 2.642, 12.391], [5.196, 4.016, 13.682], [4.433, 6.752, 5.379], [5.133, 9.379, 5.875], [5.259, 9.059, 10.181], [4.79, 5.432, 9.6], [10.403, 4.2, 11.947], [7.867, 10.287, 15.347], [8.955, 9.348, 7.016], [8.666, 9.787, 14.062], [5.259, 4.156, 5.435], [9.692, 7.753, 10.767], [8.153, 7.16, 13.162], [-0.469, 9.072, 14.502], [2.888, 1.718, 11.364], [8.88, 4.594, 11.948], [8.358, 6.497, 8.269], [4.352, 1.3, 12.03], [7.09, 6.415, 12.076], [4.449, 5.348, 13.146], [4.256, 7.725, 7.816], [9.037, 6.664, 9.729], [9.538, 7.237, 12.274], [6.817, 6.023, 8.193], [6.664, 3.939, 12.956], [8.991, 9.178, 10.564], [8.258, 6.468, 14.557], [5.684, -0.025, 9.64], [9.848, 2.943, 7.992], [9.446, 10.3, 8.23], [7.623, 8.72, 13.24], [4.066, 5.213, 5.813], [1.824, 0.919, 10.461], [5.896, 3.523, 7.845], [5.955, 1.586, 5.92], [10.474, 4.151, 5.702], [6.244, 3.152, 6.299], [1.408, 8.662, 8.053], [2.59, 8.597, 5.812], [10.284, 9.016, 6.09], [8.441, 7.936, 7.589], [7.322, 4.804, 11.794], [9.295, 1.342, 10.457], [6.064, 0.06, 6.533], [7.864, 3.404, 6.113], [1.165, 8.214, 6.52], [2.559, 4.74, 5.365], [1.379, 4.453, 7.869], [7.251, 0.259, 9.554], [4.529, 2.675, 12.913], [1.242, 4.994, 6.317], [0.971, 6.608, 6.348], [2.796, 7.01, 9.64], [9.925, 1.208, 11.944], [8.774, 10.517, 9.688], [5.214, 1.206, 10.643], [6.919, 4.329, 10.264], [9.262, 3.897, 6.777], [3.867, 6.323, 8.606], [2.423, 9.982, 9.897], [5.434, 0.229, 8.033], [4.122, 8.143, 6.218], [0.77, 7.985, 10.556], [6.134, 4.733, 8.907], [9.126, 5.378, 7.419], [7.634, 10.082, 6.376], [3.843, 5.244, 7.412], [2.981, 9.818, 17.771], [4.674, 8.105, 22.474], [4.673, 10.828, 22.28], [0.954, 2.618, 16.858], [8.174, 8.104, 22.472], [6.426, 5.618, 24.235], [9.404, 4.951, 17.59], [8.167, 1.387, 18.433], [8.176, 10.828, 22.281], [-0.577, 3.178, 24.285], [8.174, 4.325, 23.862], [8.116, 6.227, 20.174], [4.561, 2.011, 19.84], [2.923, 5.619, 24.235], [8.172, 2.854, 22.472], [4.125, 3.582, 17.005], [2.923, 8.427, 24.287], [6.423, 3.177, 24.29], [7.302, 3.096, 18.931], [5.221, 3.917, 15.272], [4.387, 8.324, 18.222], [8.175, 9.574, 23.864], [-0.576, 8.426, 24.287], [-0.575, 10.869, 24.238], [0.495, 3.915, 18.526], [1.478, 3.201, 20.109], [6.145, 6.712, 20.54], [4.29, 5.31, 17.964], [7.543, 4.14, 17.263], [6.465, 9.263, 20.616], [7.523, 9.472, 18.126], [-0.577, 5.619, 24.235], [1.174, 4.324, 23.862], [7.867, 10.416, 19.938], [1.301, 0.783, 18.292], [2.981, 2.827, 18.532], [6.424, 10.867, 24.237], [2.718, 1.635, 20.692], [6.542, 1.575, 20.512], [8.176, 5.578, 22.278], [8.672, 4.38, 19.648], [1.175, 10.827, 22.28], [4.674, 5.579, 22.279], [4.674, 2.854, 22.475], [-0.697, 9.681, 19.689], [4.674, 4.325, 23.862], [6.423, 6.99, 22.762], [8.079, 6.551, 18.271], [-0.12, 6.604, 17.179], [-0.215, 4.01, 16.049], [1.174, 2.853, 22.472], [0.19, 1.108, 15.9], [2.924, 3.178, 24.288], [2.924, 1.738, 22.763], [4.499, 5.484, 20.082], [6.424, 8.426, 24.289], [1.173, 5.578, 22.279], [1.174, 9.574, 23.863], [-0.68, 6.97, 20.674], [2.481, 9.396, 19.845], [-0.577, 6.989, 22.761], [4.675, 9.575, 23.864], [-0.578, 1.738, 22.762], [1.173, 8.105, 22.471], [2.924, 10.868, 24.238], [2.82, 4.521, 20.53], [-0.116, 1.861, 20.613], [0.938, 10.634, 20.189], [5.492, 2.389, 17.901], [6.423, 1.739, 22.764], [2.923, 6.99, 22.761], [4.609, 8.821, 20.172], [2.995, 4.408, 11.423], [0.523, 6.524, 14.888], [5.015, 8.112, 12.358], [6.215, 10.826, 16.923], [0.974, 5.047, 12.71], [5.661, 3.86, 19.985], [2.005, 0.143, 14.505], [1.613, 8.907, 16.712], [6.306, 6.612, 16.694], [4.243, 10.48, 12.886], [3.936, 10.643, 16.263], [9.805, 9.769, 17.082], [2.566, 3.043, 15.845], [0.774, 0.349, 11.592], [1.323, 6.975, 19.23], [3.417, 7.137, 20.625], [4.596, 10.702, 19.089]]}, "run_times": ["melt and quench of 2 cells with the learned potential PET-MAD, 64 runs (161 atoms): 2,527 to 5,559 s each on 4 vCPUs (AMD EPYC, Intel Xeon).", "r²SCAN relaxation, 128 runs (161 atoms): 138 to 1,475 s each on 16 vCPUs (AMD EPYC, Intel Xeon).", "HSE06 single point, 4 runs (161 atoms): 414 to 770 s each on 16 vCPUs (AMD EPYC, Intel Xeon)."]}